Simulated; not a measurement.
{"formula": "KYbSiS4", "space_group": "P2_1", "property": "relaxed structure and ground state", "method": {"name": "PBE", "program": "dft", "in_general": "The crystal is relaxed with density functional theory in a plane-wave PAW code, using PBE, a GGA functional, with spin. DFT starts from a learned potential's guess (PET-MAD or PET-OMat) where that lies near the starting structure, and from the starting structure too where the guess goes far. A few collinear magnetic orders are tried wherever a moment survives, and the relaxation keeps the starting symmetry unless such an order lowers it. All this is at 0 K, for perfectly ordered crystals, without zero-point energy, spin–orbit coupling, a Hubbard U or long-range dispersion forces.", "caveats": ["The ground state's runs didn't search the filling of the open d or f shell, so a state of lower energy, perhaps with a gap, may have been missed."]}, "notes": ["Yb's 4f electrons are in the valence. Functionals often place such levels poorly, and we haven't tested PBE on them."], "structure": {"cell": {"a": 6.488, "b": 6.641, "c": 8.701, "beta": 107.16}, "sites": [["K", "2a", 0.2302, 0, 0.4344], ["Yb", "2a", 0.2675, 0.9682, 0.9473], ["Si", "2a", 0.2768, 0.5176, 0.173], ["S", "2a", 0.0742, 0.5774, 0.9356], ["S", "2a", 0.0799, 0.5184, 0.3282], ["S", "2a", 0.4802, 0.246, 0.7798], ["S", "2a", 0.4681, 0.2501, 0.1964]], "relaxed_in": "PBE", "starting_structure": "a measured one from the Crystallography Open Database", "before_relaxation": {"space_group": "P2_1", "cell": {"a": 6.316, "b": 6.557, "c": 8.571, "beta": 108.09}, "sites": [["K", "2a", 0.2301, 0, 0.4358], ["Yb", "2a", 0.2693, 0.9786, 0.9505], ["Si", "2a", 0.2821, 0.5157, 0.174], ["S", "2a", 0.0746, 0.5715, 0.931], ["S", "2a", 0.0833, 0.5148, 0.3298], ["S", "2a", 0.4751, 0.2507, 0.7815], ["S", "2a", 0.4825, 0.2515, 0.2002]]}}, "values": {"volume_Å3_per_atom": 25.58, "density_g_per_cm3": 3.42, "formation_energy_eV_per_atom": -1.26, "band_gap_eV": 0.0, "magnetic_order": "antiferromagnetic", "net_spin_moment_μB_per_formula_unit": 0.0, "largest_atomic_spin_moment_μB": 0.55}, "measured": ["Measured at 298 K: a = 6.316 Å, b = 6.557 Å, c = 8.571 Å and β = 108.09° (Zeitschrift für Kristallographie - New Crystal Structures 220, 293, 2005; COD 8102900). The relaxed volume is 6.2% larger. In the measured cell, the relaxed fractional coordinates put every atom within 0.09 Å of its measured place."], "notes_on_the_results": {"notes": ["Relaxed KYbSiS₄: space group P2_1, 14 atoms in the primitive cell, 25.58 Å³ per atom, 3.42 g/cm³", "Neighbours: K has 8 S at 3.28 to 3.63 Å [1 more S at 4.34 Å]. Yb has 7 S at 2.78 to 2.94 Å. Si has 4 S (1 at 2.11, 1 at 2.13 and 2 at 2.14 Å) [SiS₄ tetrahedron, angles 101 to 115°]. S1 has 1 Si at 2.13 Å, 2 Yb at 2.79 and 2.87 Å and 1 K at 3.28 Å. S2 has 1 Si at 2.11 Å, 1 Yb at 2.78 Å and 3 K (1 at 3.28, 1 at 3.39 and 1 at 3.62 Å). S3 and S4 have 1 Si at 2.14 Å, 2 Yb at 2.81 to 2.94 Å and 2 K at 3.36 to 3.63 Å. The shortest Yb–Si distance is 3.39 Å and K–Si 3.93 Å.", "DFT ends in this structure both from the starting structure and from a learned potential's guess.", "Formation energy: −1.260 eV per atom, from bcc K (space group Im-3m), fcc Yb (space group Fm-3m), Si (space group Fd-3m) and orthorhombic S₈ (space group Fddd).", "Magnetism: undecided, since the lowest states are too close to rank with confidence. One has a net moment of 1.0 μB per formula unit, and the results here are for another, which is antiferromagnetic, with no net moment. Spins are opposed in half of the Yb–Yb pairs at 4.40 Å and in half at 5.08 Å. The spins form (011) layers 2.0 to 3.1 Å apart, two up and two down. The moments within atomic spheres, whose radii are about 0.4 of each atom's shortest bond and so grow with it, are Yb ±0.55; S1 ±0.05 and ±0.02; S2 ±0.03; S3 ±0.03 and 0.00; S4 ±0.03 μB.", "This is the lowest state found from 11 collinear starts. On the structure relaxed from parallel spins, rougher runs with fewer k-points give the states these energies in meV per Yb, by the share of Yb–Yb pairs that are opposed: this order (half at 4.40 Å, half at 5.08 Å, none at 6.49 Å and half at 8.23 Å), −0.5; parallel, 0; none at 4.40 Å, none at 5.08 Å, none at 6.49 Å and all at 8.23 Å, +0.3; none at 4.40 Å, all at 5.08 Å, all at 6.49 Å and none at 8.23 Å, +0.8; all at 4.40 Å, all at 5.08 Å, none at 6.49 Å and none at 8.23 Å, +2.0. With the full k-points, and relaxed only where that promised a gain, this state lies 0.4 meV per Yb below parallel spins. This order promised next to none, so its structure is the one to which the parallel start relaxed. The list leaves out further states, from +1.1 up.", "Band gap (PBE): none, or under 0.05 eV, as the valence and conduction bands touch or nearly do. They are at most 0.01 eV apart, and the search goes no further. The density of states at the Fermi level, averaged over about 0.1 eV, is 0.69 per eV per atom."]}, "run_times": {"this_calculation": ["PBE single point, 4 runs (14 atoms): from 20 s (90 k-points, light settings) to 74 s (90 k-points, spin-polarised, light settings) on 4 vCPUs (AMD EPYC), summing to 2.8 min.", "PBE single point, 14 runs (spin-polarised): from 13 s (14 atoms, 96 k-points, light settings) to 1.9 min (28 atoms, 48 k-points, light settings) on 16 vCPUs, summing to 11 min.", "PBE relaxation, 3 runs (14 atoms, spin-polarised): from 60 s (120 k-points, 2 steps) to 12 min (120 k-points, 18 steps) on 16 vCPUs, summing to 15 min.", "PBE single point with band energies (28 atoms, 120 k-points, bands at 196 k-points, spin-polarised): 12 min on 16 vCPUs (AMD EPYC).", "Together these used 10 vCPU-hours."]}}